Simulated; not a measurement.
{"formula": "BaAu2O4", "space_group": "I4_1/a", "property": "point defect", "of": {"defect": "Ni on Ba's site"}, "method": {"name": "HSE06 supercell at one k-point, with the atoms held where r²SCAN left them after a search in PBEsol, and corrected for its size", "program": "VASP 6.6.1, with our DFT code for the band gap and the permittivities, and pydefect 0.10.1 for the correction", "known_error": "Twelve levels of V to Ni in five semiconductors, none an oxide or halide, lay 0.2 eV too near the valence band on average and up to 0.75."}, "notes": ["Charges from +2 to −2 were calculated, in a supercell of 70 atoms whose images lie 10.3 Å apart. There, at one mean-value k-point, away from Γ, VASP relaxed 32 defect structures with PBEsol, and then, with r²SCAN, the best at each charge that the defect held. A relaxation stops, often at its first step in the second functional, once it is predicted to gain under 4 meV more in the first or 8 meV in the second, and that gain is counted. One that runs out of steps may have up to 50 meV left. The size correction (after Kumagai and Oba) uses a static permittivity of 9.5 to 11.4 by axis.", "An electron that might trap itself beside it wasn't sought. Only the nearest neighbours are listed, so longer bonds may be left out.", "The remaining notes are on the crystal's structure and ground state.", "In our tests on compounds of Rh, Ir, Pd, Pt or Au with oxygen or a halogen, the gap in r²SCAN was typically 30 to 50% narrower than HSE06's, which may itself be too wide."], "caution": "Some of these results are doubtful; see the notes after them.", "values": {"host_band_gap_eV": 3.1, "stable_charges": null, "transition_levels": [{"charges": "0/-1", "above_valence_band_eV": null, "below_conduction_band_eV": null}]}, "structure": {"origin_choice": 2, "cell": {"a": 6.472, "c": 10.27}, "sites": [["Ba", "4a", 0, 0.25, 0.125], ["Au", "8d", 0, 0, 0.5], ["O", "16f", 0.1491, 0.0153, 0.3291]], "relaxed_in": "r²SCAN", "starting_structure": "a measured one from the Crystallography Open Database"}, "ground_state": {"method": "r²SCAN", "program": "our DFT code", "energy_above_hull_meV_per_atom": 0, "magnetic_order": "none"}, "notes_on_the_results": {"notes": ["VASP then ran HSE06 on four of the defect's structures and on the perfect cell, with the atoms held. Those are the states that were stable in r²SCAN or might become so, with any other spin that lay lowest in PBEsol but that neither of the two could hold, and the hybrid hasn't tested any other charge. The valence-band top is the perfect cell's highest level, moved by r²SCAN's step from its k-point to the true top, and the gap of 3.1 eV is HSE06's by our DFT code. These values leave out spin–orbit coupling, which narrows the ground state's gap by 0.09 eV.", "A carrier is widely spread in the hybrid. In so small a cell its exchange with itself and the size correction then make its level too deep, so that isn't settled.", "As the Fermi level rises through the gap, the defect's charge seems to go from 0 to −1. (0/−1) isn't settled, and came out 2.81 eV above the valence-band top and 0.28 eV below the conduction-band bottom. No positive state was found to be stable in the gap.", "Counting from the valence-band top, the study from r²SCAN's energies, in the same gap, has (0/−1) at 2.89 eV; (−1/−2) at 2.97 eV. Not all of that study's levels are settled.", "At a charge of 0, with two unpaired electrons and 90% of the atoms' spin on one Ni, it has 4 O at 1.99 to 2.26 Å, where Ba had 8 O at 2.77 Å (of which 4 O are now 3.08 to 3.63 Å away), and lies 0.8 Å off the site. At a charge of −1, with one unpaired electron and 67% of the atoms' spin on one Ni, it has 4 O at 1.99 to 2.74 Å, where Ba had 8 O at 2.77 Å (of which 4 O are now 3.04 to 3.70 Å away), and lies 0.9 Å off the site.", "At a charge of −1, HSE06 leaves a force of 0.8 eV/Å, net of any in the perfect cell, on an atom, so that state might gain up to some tenths of an eV by relaxing. At a charge of −1 a carrier has a wide orbital, which in so small a cell gains up to 0.12 eV too much by exchange with itself, so it may be bound that much less.", "Where Ni has a partly filled d or f shell, its levels are less sure, since its structures and spins come from semilocal functionals, and a hybrid too can misplace such a shell. At a charge of +2 a state with four unpaired electrons lay lowest in PBEsol, but had some of its charge in a band. So the one that was kept, with no unpaired electrons, may be an excited state, and that charge more stable than it seems.", "These further numbers aren't settled. A state at a charge of +2 isn't counted, since a carrier is held only weakly or loosely, and a distortion that wasn't calculated might trap it. If it is counted, then by HSE06's own states, at +2, 0, −1 and −2, (+2/0) lies 0.06 eV above the valence-band top. The energy of so spread a hole depends on the cell. At its one k-point, the perfect crystal's highest filled level lies 0.02 eV below the valence-band top, and the hole gains up to 0.12 eV by exchange with itself.", "In r²SCAN another spin lay about as low at a charge of −2. The hybrid may not have been run with that spin, so such a charge may be more stable than it seems here.", "HSE06 often makes so wide a gap too narrow, by a few tenths of an eV or, in the widest, by over 2 eV, so levels may lie further from one edge or both than is given, and one just inside the true gap may be missed."]}, "run_times": {"this_property": ["Our DFT code, r²SCAN single point (14 atoms, 4×4×4 k-mesh): 10 s on 4 vCPUs (AMD EPYC).", "Our DFT code, HSE06 single point with band energies (14 atoms, 4×4×4 k-mesh, bands at 2 k-points): 59 s on 16 vCPUs (AMD EPYC).", "Our DFT code, r²SCAN single point with band energies (14 atoms, 5×5×5 k-mesh, bands at 4 k-points): 13 s on 4 vCPUs (AMD EPYC).", "Our DFT code, r²SCAN DFPT Γ-point phonons, permittivity and Born charges with their ground state (14 atoms, 75 k-points, further k-points of its own for the field's response): 1.7 min on 4 vCPUs (Intel Xeon Platinum 8375C).", "pydefect, finite-size charge corrections, 35 runs: 2 to 3 s each on 4 vCPUs, summing to 77 s.", "Its runs, timed or not, include those on the perfect crystal, and the semilocal search for the defect's structures."]}}